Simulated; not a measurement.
{"formula": "Ba2SrV2O8", "space_group": "R3m", "property": "relaxed structure and formation energy", "method": {"name": "r²SCAN", "program": "dft", "known_error": "On oxides and halides in our tests, it missed measured formation enthalpies by 0.07 eV per atom and volumes by 1% on average. Its competing phases and elements may have used any of our builds. Put on one zero, their energies agreed within 0.13 meV per atom in nine of ten, but about one magnetic run in fifty ended in another state."}, "notes": ["The hull is built from a list of measured and predicted phases of these elements, in the same method. Most of those were relaxed by a learned potential and then loosely by DFT, which in a few left the potential's cell as it was.", "In our tests the cohesive energies of 22 transition metals missed by 0.4 eV per atom on average, and a compound carries its elements' errors in proportion.", "A label such as Ba1 counts that element's sites, in the structure's order.", "The formation energy is relative to bcc Ba, fcc Sr (ferromagnetic in r²SCAN, unlike the real metal; the moments lower that metal by about 8 meV per Sr atom), bcc V and O₂ molecules.", "Our list of phases has no other structure of this formula, so none was compared.", "The relaxed crystal is itself among the listed phases, one from the Materials Project.", "In our tests on thirteen oxides of pentavalent V, the gap in r²SCAN was from 13% narrower than the measured one to 30% wider, and more often wider."], "caution": "Some of these results are doubtful; see the notes after them.", "values": {"formation_energy_eV_per_atom": -3.129, "energy_above_hull_meV_per_atom": 9, "cohesive_energy_eV_per_atom": 6.05, "band_gap_eV": 4.15, "gap_is_direct": false, "least_direct_gap_eV": 4.3, "density_g_per_cm3": 4.96, "volume_Å3_per_atom": 15.25, "magnetic_order": "none", "dimensions_of_bonding": 3, "is_polar": true, "nearest_neighbours_Å": {"V–O": 1.69, "Sr–O": 2.53, "Ba–O": 2.58}, "neighbours": {"Ba1": "10 O (1 at 2.58, 3 at 2.72 and 6 at 2.92 Å)", "Ba2": "12 O (3 at 2.73, 3 at 2.75 and 6 at 3.31 Å)", "Sr": "10 O (1 at 2.53, 3 at 2.73 and 6 at 2.92 Å)", "V1 and V2": "4 O at 1.69 to 1.72 Å [VO₄ tetrahedron]", "O1": "1 V at 1.71 Å, 1 Sr at 2.53 Å and 3 Ba at 3.31 Å", "O2": "1 V at 1.69 Å and 4 Ba (1 at 2.58 and 3 at 3.31 Å)", "O3": "1 V at 1.71 Å, 2 Ba at 2.72 and 2.73 Å and 2 Sr at 2.92 Å", "O4": "1 V at 1.72 Å, 1 Sr at 2.73 Å and 3 Ba (1 at 2.75 and 2 at 2.92 Å)"}, "shortest_distances_of_other_pairs_Å": {"Sr–V": 3.49, "Ba–V": 3.5, "Ba–Sr": 3.67, "V–V": 3.84}, "lowest_mixture_of_other_formulas": [{"formula": "Ba3V2O8", "space_group": "R-3m", "share_of_atoms": 0.667, "formation_energy_eV_per_atom": -3.145, "structure_is_from": "the Materials Project"}, {"formula": "Sr3V2O8", "space_group": "R-3m", "share_of_atoms": 0.333, "formation_energy_eV_per_atom": -3.125, "structure_is_from": "the Materials Project"}], "energy_above_that_mixture_meV_per_atom": 9}, "structure": {"cell": {"a": 5.728, "c": 20.931}, "sites": [["Ba", "3a", 0, 0, 0], ["Ba", "3a", 0, 0, 0.2041], ["Sr", "3a", 0, 0, 0.4094], ["V", "3a", 0, 0, 0.6121], ["V", "3a", 0, 0, 0.7957], ["O", "3a", 0, 0, 0.5304], ["O", "3a", 0, 0, 0.8766], ["O", "9b", 0.1628, 0.8372, 0.7687], ["O", "9b", 0.1714, 0.8286, 0.3075]], "relaxed_in": "r²SCAN", "before_relaxation": {"source": "a calculated one from the Materials Project", "space_group": "R3m", "cell": {"a": 5.848, "c": 21.159}, "sites": [["Ba", "3a", 0, 0, 0], ["Ba", "3a", 0, 0, 0.2037], ["Sr", "3a", 0, 0, 0.4089], ["V", "3a", 0, 0, 0.6112], ["V", "3a", 0, 0, 0.7958], ["O", "3a", 0, 0, 0.5286], ["O", "3a", 0, 0, 0.8773], ["O", "9b", 0.1629, 0.8371, 0.7686], ["O", "9b", 0.1712, 0.8288, 0.3065]]}}, "notes_on_the_results": {"notes": ["A learned potential took the relaxation's first steps, and DFT finished it. Its relaxation looked for no distortion of lower symmetry, except any that an order of spins or orbitals brings. A separate calculation of its harmonic phonons, in the same method, gave an imaginary mode. That may mean that the crystal would distort at 0 K. These values are for the structure as given.", "Through its 10 O, Ba1 shares faces with 4 Ba and 3 Sr, edges with 3 V, and corners with 6 Ba and 4 V. Through its 12 O, Ba2 shares faces with 4 Ba and 4 Sr, and edges with 6 Ba and 6 V. Through its 10 O, Sr shares faces with 7 Ba, edges with 3 V, and corners with 6 Sr and 4 V. Through its 4 O, V1 shares edges with 6 Ba, and corners with 4 Sr. Through its 4 O, V2 shares edges with 3 Ba and 3 Sr, and corners with 4 Ba.", "No moments survive from a start with parallel spins.", "The band gap is indirect, from the zone-boundary point k = (0, 0, 1.5) to the zone-boundary point k = (0.5, 0, 0.5). The least direct gap lies at the zone-boundary point k = (0.5, 0, 0.5). Here k is in the reciprocal axes of the conventional cell."]}, "run_times": {"relaxation_and_ground_state": ["r²SCAN single point, 2 runs (13 atoms): 21 s (4×4×4 k-mesh, spin-polarised) and 22 s (196 k-points) on 4 vCPUs (AMD EPYC).", "r²SCAN relaxation (13 atoms, 4×4×4 k-mesh, 6 steps): 21 s on 4 vCPUs (AMD EPYC).", "r²SCAN single point with band energies, 3 runs (13 atoms, 4×4×4 k-mesh): from 14 s (bands at 22 k-points) to 24 s (bands at 49 k-points) on 4 vCPUs (AMD EPYC), summing to 60 s.", "Together these used 8.3 vCPU-minutes."]}}